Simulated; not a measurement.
{"formula": "Sr2InTeSe5", "space_group": "Cmc2_1", "property": "plasma frequency and Fermi velocity", "method": {"name": "r²SCAN+rVV10", "program": "The DFT code and BoltzTraP2 26.3.1", "known_error": "In our tests on 28 metals, its plasma frequencies missed the measured ones by 13% in the median and were mostly too high, most of all in the magnets Fe and FeSn, at 1.7 and 2.6 times the measured."}, "notes": ["BoltzTraP2 interpolated the bands from 551 irreducible k-points. The sums over the Fermi surface are at 300 K, without spin–orbit coupling. The plasma frequency is Drude's, unscreened. All electrons are taken to have one mean free path λ, which isn't calculated. Correlations that make electrons heavier are left out."], "caution": "Some of these results are doubtful; see the notes after them.", "values": {"plasma_frequency_eV": 1.95, "rms_fermi_velocity_1e5_m_per_s": 8.54, "resistivity_times_mean_free_path_1e-16_ohm_m2": 111, "lowest_plasma_frequency_eV": 0.08, "highest_plasma_frequency_eV": 3.36, "resistivity_times_mean_free_path_along_best_axis_1e-16_ohm_m2": 37.2, "resistivity_times_mean_free_path_along_worst_axis_1e-16_ohm_m2": null}, "structure": {"cell": {"a": 4.427, "b": 18.115, "c": 12.673}, "sites": [["Sr", "4a", 0, 0.1054, 0], ["Sr", "4a", 0, 0.1326, 0.3739], ["In", "4a", 0, 0.4349, 0.2505], ["Te", "4a", 0, 0.2201, 0.6514], ["Se", "4a", 0, 0.0473, 0.637], ["Se", "4a", 0, 0.2797, 0.0376], ["Se", "4a", 0, 0.3114, 0.3542], ["Se", "4a", 0, 0.3609, 0.6864], ["Se", "4a", 0, 0.4858, 0.9187]], "relaxed_in": "r²SCAN+rVV10", "starting_structure": "a calculated one from the Alexandria database"}, "ground_state": {"method": "r²SCAN+rVV10", "program": "dft", "energy_above_hull_meV_per_atom": 75, "magnetic_order": "none"}, "notes_on_the_results": {"notes": ["The plasma frequency is 3.36 eV along a, 0.26 along c and 0.08 along b, with a root mean square of 1.95. On their own k-mesh, these sums have 0.056 states per eV and atom at the Fermi level.", "The resistivity times λ is 37.2 × 10⁻¹⁶ Ω m² along a, 5900 along c and 63000 along b, with a harmonic mean of 111. A product of over 999 isn't given as a value, since it is only rough, and the k-mesh's noise can make it far too low.", "A plasma frequency under 0.2 eV may be mostly the k-mesh's noise.", "Its free electrons move almost only along one direction. Such a metal often opens a gap by a Peierls distortion, which needs a larger cell or less symmetry than the relaxation allows."]}, "run_times": {"this_property": ["r²SCAN+rVV10 single point with band energies, 7 runs (18 atoms, 120 k-points): from 30 s (bands at 48 k-points) to 2.5 min (bands at 320 k-points) on 16 vCPUs (AMD EPYC), summing to 11 min.", "BoltzTraP2, band interpolation and Boltzmann transport, 4 runs (18 atoms, 3 bands): from 3 s (48 irreducible k-points) to 4 s (551 irreducible k-points) on 4 vCPUs (AMD EPYC), summing to 13 s.", "Together these used 3.0 vCPU-hours."]}}